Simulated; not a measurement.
{"formula": "C11H6O4", "space_group": "P-1", "property": "spin–orbit splittings at the band edges", "method": {"name": "r²SCAN with spin–orbit coupling", "program": "dft", "known_error": "In our tests on 11 semiconductors with no atom heavier than tellurium, r²SCAN's split-off energies were typically 5% under the measured ones (in Carrier and Wei, arXiv:cond-mat/0403409), while its gaps are usually too narrow, and its spin splittings have had only one test against measurement (Sakano et al., arXiv:1205.3005)."}, "notes": ["The bands, and so the gap, were made self-consistent with spin–orbit coupling, with no atom moved.", "The crystal has an inversion, which with time reversal keeps every level twofold, so no band's spins are split.", "Coordinates of k are in the reciprocal axes of the conventional cell.", "The remaining notes are on the crystal's structure and ground state.", "In a crystal of molecules, the gap in r²SCAN+rVV10 was typically 35 to 45% narrower than by G₀W₀ in our tests."], "structure": {"cell": {"a": 7.896, "b": 7.829, "c": 7.877, "alpha": 68.87, "beta": 85.08, "gamma": 61.75}, "sites": [["C", "2i", 0.0065, 0.1409, 0.1137], ["C", "2i", 0.0079, 0.4027, 0.8353], ["C", "2i", 0.0485, 0.9924, 0.7367], ["C", "2i", 0.0819, 0.4283, 0.3284], ["C", "2i", 0.0989, 0.6886, 0.0512], ["C", "2i", 0.1945, 0.0774, 0.1539], ["C", "2i", 0.2131, 0.3235, 0.882], ["C", "2i", 0.2754, 0.3513, 0.3789], ["C", "2i", 0.2715, 0.9047, 0.3336], ["C", "2i", 0.2939, 0.6092, 0.1041], ["C", "2i", 0.3808, 0.4414, 0.2667], ["H", "2i", 0.0018, 0.6396, 0.5859], ["H", "2i", 0.3104, 0.9499, 0.4344], ["H", "2i", 0.3423, 0.2216, 0.507], ["H", "2i", 0.3756, 0.6798, 0.018], ["H", "2i", 0.3935, 0.7632, 0.3247], ["H", "2i", 0.5324, 0.3812, 0.3053], ["O", "2i", 0.1099, 0.8683, 0.3898], ["O", "2i", 0.2006, 0.9956, 0.715], ["O", "2i", 0.3005, 0.1567, 0.0506], ["O", "2i", 0.3171, 0.3861, 0.7922]], "relaxed_in": "r²SCAN+rVV10", "starting_structure": "a measured one from the Crystallography Open Database"}, "values": {"r²SCAN_gap_without_the_coupling_eV": 3.15, "r²SCAN_gap_with_the_coupling_eV": 3.15, "valence_top_at": "near k = (0.23, 0.49, 0.17)", "conduction_bottom_at": "near k = (0.37, 0.21, −0.25)", "valence_spin_splitting_meV": 0, "valence_spin_splitting_coefficient_α_eV_Å": 0, "conduction_spin_splitting_meV": 0, "conduction_spin_splitting_coefficient_α_eV_Å": 0}, "ground_state": {"method": "r²SCAN+rVV10", "program": "dft", "energy_above_hull_meV_per_atom": 239, "magnetic_order": "none"}, "notes_on_the_results": {"notes": ["Without the coupling, neither edge is a threefold level that lies clear of the other bands, so no split-off energy is given.", "The remaining notes are on the crystal's structure and ground state.", "Its volume ends 8% smaller than in the measured structure from which it began. The calculation leaves out thermal and zero-point expansion."]}, "run_times": {"this_property": ["r²SCAN single point, 2 runs (42 atoms): 8 s (3×3×3 k-mesh) and 14 s (120 k-points) on 16 vCPUs (AMD EPYC).", "r²SCAN single point with band energies, 3 runs (42 atoms, 3×3×3 k-mesh): from 7 s (bands at 15 k-points) to 25 s (bands at 126 k-points) on 16 vCPUs (AMD EPYC), summing to 41 s.", "r²SCAN+SOC single point with band energies (42 atoms, 3×3×3 k-mesh, with a search for the band edges over many further k-points): 27 s on 16 vCPUs (AMD EPYC).", "Together these used 24 vCPU-minutes."]}}